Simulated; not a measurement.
{"formula": "LaYGeS", "space_group": "R3m", "property": "electric field gradients and quadrupole couplings", "method": {"name": "r²SCAN+rVV10", "program": "dft", "known_error": "In our tests on 74 crystals, 83 quadrupole couplings of various elements lay typically 10% from the measured ones, and within 25% four times in five, though small ones can be far off."}, "notes": ["The gradients are for atoms at rest. Vzz is the tensor's principal value of largest size. A coupling is the size of eQVzz/h, for the isotope's tabulated quadrupole moment Q (Stone, IAEA, INDC(NDS)-0833, 2021)."], "caution": "Some of these results are doubtful; see the notes after them.", "structure": {"cell": {"a": 4.177, "c": 20.433}, "sites": [["La", "3a", 0, 0, 0], ["Y", "3a", 0, 0, 0.5013], ["Ge", "3a", 0, 0, 0.2466], ["S", "3a", 0, 0, 0.7559]], "relaxed_in": "r²SCAN+rVV10", "starting_structure": "a calculated one from the Alexandria database"}, "values": {"sites": {"La": {"Vzz_1e21_V_per_m2": 0.94, "asymmetry": 0.0, "Vzz_axis": "along c", "isotope": "139La", "quadrupole_coupling_size_MHz": 4.7, "highest_NQR_line_MHz": 1.01}, "Y": {"Vzz_1e21_V_per_m2": 0.68, "asymmetry": 0.0}, "Ge": {"Vzz_1e21_V_per_m2": -0.25, "asymmetry": 0.0, "isotope": "73Ge", "quadrupole_coupling_size_MHz": 1.17, "highest_NQR_line_MHz": 0.195}, "S": {"Vzz_1e21_V_per_m2": -1.87, "asymmetry": 0.0, "isotope": "33S", "quadrupole_coupling_size_MHz": 3.14, "highest_NQR_line_MHz": 1.57}}}, "ground_state": {"method": "r²SCAN+rVV10", "program": "dft", "energy_above_hull_meV_per_atom": 58, "magnetic_order": "none"}, "notes_on_the_results": {"notes": ["At Y, Ge and S, a coarser mesh of k-points may change the gradient by up to a quarter, or by 0.04 × 10²¹ V/m² where it is small."]}, "run_times": {"this_property": ["r²SCAN+rVV10 single point with electric field gradients, 2 runs (4 atoms): 14 s (4,000 k-points) and 28 s (10,976 k-points) on 16 vCPUs (AMD EPYC)."]}}